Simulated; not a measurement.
{"conductor": "TiB2 (AlB2 type)", "boundary": "(10-14)[1-210] symmetric tilt boundary", "disorientation_deg": 34, "series": ["The resistance of grain boundaries in TiB2 (AlB2 type): symmetric tilt about [1-210]", "The resistance of grain boundaries in TiB2 (AlB2 type): twins by 180° about the boundary's normal", "The resistance of the (10-14)[1-210] symmetric tilt boundary in AlB2 type conductors"], "method": "Landauer transmission at zero bias between two semi-infinite perfect crystals, from plane-wave PAW DFT in our DFT code, in r²SCAN, PBEsol and LAK (the meta-GGA of Lebeda, Aschebrock and Kümmel), all on one structure. The junction's potential comes from a slab of 266 atoms, with about 25 Å or more of each crystal, k-points that span 57 Å or more, Fermi–Dirac occupations at 300 K and no search for lower electronic states. Each crystal's potential comes from a bulk run of its own. The plane waves fade out smoothly around 360 eV in r²SCAN, 330 eV in PBEsol and 570 eV in LAK. The conductance per area, G, is averaged over the electrons' energies at 300 K, with the atoms at rest, and is summed over 1,836 inequivalent k-points in r²SCAN, which the program refined. With G₁ and G₂ the perfect crystals' ballistic conductances, the specific resistance is 1/G − (1/G₁ + 1/G₂)/2, a formula that takes the arriving electrons' directions to be randomised. 1 fΩ m² is 10⁻¹⁵ Ω m². In r²SCAN, PBEsol and LAK we left out the program's second self-consistent run, at 300 K and on refined k-points.", "structure_found_by": "The clean boundary is flat, ordered and at 0 K. 412 trials on interatomic potentials, ranked by the learned potential PET-MAD, proposed its forms, at the crystal's own composition. r²SCAN relaxed the best in a periodic bicrystal, whose boundaries are about 13 Å apart, and this is the lowest that ended soundly, or the simplest that ties with it. It was then set between two perfect crystals at r²SCAN's lattice, which were held at the offset of that bicrystal's grains, and r²SCAN relaxed the 19 Å between them again, in a slab with about 7 Å or more of each.", "tests": "On 15 ordered grain boundaries in 11 conductors, 25 Å of each crystal in the slab changed the resistance by at most 0.5%. Relaxing a region about 10 Å thicker around each of those boundaries changed its resistance by at most 2%. As a second code, SIESTA with TBtrans repeated 200 of our smaller ordered boundaries in PBEsol, on the same structures and by the same formula. Of those, 95 had a guest, and 183 were drawn at random. It gave no result on 2 more. Our DFT code's whole resistance differed from SIESTA's by a median 1.3%, and by at most 20%.", "lab_check": "We found no usable measurement of the resistance of a boundary or fault in such a compound. On elemental metals' clean boundaries this method missed its lab check, as in earlier studies, since real polycrystals resisted up to several times as much.", "results": {"r²SCAN": {"specific_resistance_fOhm_m2": 5.24, "conductance_per_fOhm_m2": 0.117, "perfect_crystal's_ballistic_conductance_per_fOhm_m2": 0.302, "percent_of_channels_reflected": 61.3, "program's_estimate_of_the_k_sum's_error_in_the_conductance_percent": 0.7}, "PBEsol": {"specific_resistance_fOhm_m2": 5.52, "conductance_per_fOhm_m2": 0.1126, "perfect_crystal's_ballistic_conductance_per_fOhm_m2": 0.298, "percent_of_channels_reflected": 62.2, "program's_estimate_of_the_k_sum's_error_in_the_conductance_percent": 0.7}, "LAK": {"specific_resistance_fOhm_m2": 4.9, "conductance_per_fOhm_m2": 0.1232, "perfect_crystal's_ballistic_conductance_per_fOhm_m2": 0.311, "percent_of_channels_reflected": 60.4, "program's_estimate_of_the_k_sum's_error_in_the_conductance_percent": 0.7}}, "range_across_methods_as_percent_of_their_mean": 11.9, "resistivity_that_one_such_boundary_across_a_line_every_10_nm_would_add_uOhm_cm": {"r²SCAN": 52.4, "PBEsol": 55.2, "LAK": 49.0}, "copper_calculated_likewise": {"boundary": "Σ5 (210)[001] symmetric tilt boundary", "specific_resistance_fOhm_m2": {"r²SCAN": 0.142, "PBEsol": 0.14, "LAK": 0.146}, "this_boundary's_over_that": {"r²SCAN": 37, "PBEsol": 39, "LAK": 34}}, "the_boundary": {"about": "In r²SCAN, for the clean boundary in the periodic bicrystal. A bond joins unlike atoms within 2.97 Å. An atom is disturbed if its neighbours lie, as a root mean square, over a tenth of the shortest bond from their places in either grain.", "lattice_constants_A": [3.025, 3.025, 3.222], "energy_J_m2": 3.01, "excess_volume_A3_per_A2": 0.3, "repeat's_area_A2": 33.2, "the_boundary's_plane_is": "a mirror", "disturbed_atoms_per_nm2": 48.3, "net_bonds_missing_per_nm2": 18.1, "shortest_distances_A": {"bicrystal": {"B–B": 1.72, "B–Ti": 2.22, "Ti–Ti": 2.69}, "bulk": {"B–B": 1.75, "B–Ti": 2.38, "Ti–Ti": 3.02}}}, "its_electrons": {"method": "r²SCAN", "percent_reflected_at_0.15_eV_below_the_Fermi_level_at_it_and_0.15_eV_above": [58, 61, 65], "least_and_most_Bader_charge_e": {"between_the_crystals": {"B": [-1.28, -0.26], "Ti": [1.33, 1.55]}, "in_the_lower_crystal": {"B": -0.77, "Ti": 1.54}}}, "structure": {"repeat_in_the_plane_A": [[3.0248, 0.0, 0.0], [0.0, 10.9624, 0.0]], "lower_crystal": {"fills_the_heights_below_A": 3.229, "vectors_A": [[-3.0248, 0.0, 0.0], [0.0, -10.9624, 0.0], [1.5124, 2.5038, 0.77]], "atoms_A": [["Ti", 2.269, 10.184, 4.384], ["B", 0.756, 10.545, 6.181], ["B", 2.269, 11.38, 6.437]]}, "atoms_between_A": [["B", 2.269, 1.364, 3.361], ["Ti", 0.756, 7.681, 3.616], ["B", 2.269, 3.033, 3.872], ["B", 0.756, 3.867, 4.129], ["Ti", 2.269, 10.19, 4.387], ["B", 0.756, 5.537, 4.64], ["B", 2.269, 6.373, 4.894], ["Ti", 0.756, 1.726, 5.161], ["B", 2.269, 8.045, 5.41], ["B", 0.756, 8.881, 5.666], ["Ti", 2.269, 4.223, 5.923], ["B", 0.756, 10.55, 6.192], ["B", 2.269, 0.42, 6.448], ["Ti", 0.756, 6.734, 6.682], ["B", 2.269, 2.082, 6.965], ["B", 0.756, 2.913, 7.223], ["Ti", 2.269, 9.247, 7.465], ["B", 0.756, 4.578, 7.717], ["B", 2.269, 5.421, 7.954], ["Ti", 0.756, 0.789, 8.274], ["B", 2.269, 7.105, 8.46], ["B", 0.756, 7.936, 8.722], ["Ti", 2.269, 3.258, 9.027], ["B", 0.756, 9.607, 9.272], ["B", 2.269, 10.454, 9.517], ["Ti", 0.756, 5.788, 9.717], ["B", 2.269, 1.144, 10.133], ["B", 0.756, 1.957, 10.435], ["Ti", 2.269, 8.322, 10.509], ["B", 0.756, 3.621, 10.85], ["B", 2.269, 4.482, 10.998], ["Ti", 0.756, 10.744, 11.274], ["B", 2.269, 6.21, 11.368], ["B", 0.756, 7.042, 11.72], ["B", 0.756, 8.637, 12.618], ["B", 2.269, 9.531, 12.618], ["Ti", 2.269, 2.472, 12.618], ["Ti", 0.756, 5.009, 12.618], ["B", 0.756, 7.042, 13.515], ["B", 2.269, 6.21, 13.867], ["Ti", 0.756, 10.744, 13.961], ["B", 2.269, 4.482, 14.237], ["B", 0.756, 3.621, 14.386], ["Ti", 2.269, 8.322, 14.726], ["B", 0.756, 1.957, 14.801], ["B", 2.269, 1.144, 15.103], ["Ti", 0.756, 5.788, 15.518], ["B", 2.269, 10.454, 15.718], ["B", 0.756, 9.607, 15.964], ["Ti", 2.269, 3.258, 16.209], ["B", 0.756, 7.936, 16.513], ["B", 2.269, 7.105, 16.775], ["Ti", 0.756, 0.789, 16.961], ["B", 2.269, 5.421, 17.282], ["B", 0.756, 4.578, 17.518], ["Ti", 2.269, 9.247, 17.771], ["B", 0.756, 2.913, 18.012], ["B", 2.269, 2.082, 18.27], ["Ti", 0.756, 6.734, 18.553], ["B", 2.269, 0.42, 18.788], ["B", 0.756, 10.55, 19.043], ["Ti", 2.269, 4.223, 19.313], ["B", 0.756, 8.881, 19.569], ["B", 2.269, 8.045, 19.825], ["Ti", 0.756, 1.726, 20.075], ["B", 2.269, 6.373, 20.342], ["B", 0.756, 5.537, 20.596], ["Ti", 2.269, 10.19, 20.848], ["B", 0.756, 3.867, 21.107], ["B", 2.269, 3.033, 21.364], ["Ti", 0.756, 7.681, 21.62], ["B", 2.269, 1.364, 21.874]], "upper_crystal": {"fills_the_heights_above_A": 22.006, "vectors_A": [[3.0248, 0.0, 0.0], [0.0, 10.9624, 0.0], [-1.5124, -2.5038, 0.77]], "atoms_A": [["Ti", 0.756, 0.778, 17.002], ["B", 2.269, 0.417, 18.798], ["B", 0.756, -0.417, 19.055]]}}, "run_times": ["r²SCAN relaxation between two leads, in our DFT code (126 atoms): 45 s on 32 vCPUs (AMD EPYC).", "r²SCAN transmission in our DFT code (266 atoms): 229 s on one H100.", "PBEsol transmission in our DFT code (266 atoms): 200 s on one H100.", "LAK transmission in our DFT code (266 atoms): 288 s on one H100."]}